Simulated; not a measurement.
{"formula": "CaTi4O8", "space_group": "P-1", "property": "dielectric response", "method": {"name": "r²SCAN+U (U = 1.4 eV on Ti) finite displacements for the vibrations and the Born charges, by forces and Berry phases, and HSE06 perturbation theory for the electronic permittivity, at 0 K, in its magnetic order and averaged over that order's domains", "program": "dft", "known_error": "In our tests of this method on magnetic insulators in which HSE06 gave a value, most of them with a U, the electronic permittivity was typically 5% from the measured one (12 crystals, whose mean errors reached 10%), and the static one typically 7% (15, many measured at room temperature, whose mean errors reached 21%)."}, "notes": ["Perturbation theory here doesn't take r²SCAN with spin, so the electronic permittivity is HSE06's, on the same structure.", "The indices and the reflectance, at normal incidence, hold well below the gap and above the vibrations, and the polarisability is by Clausius and Mossotti's relation. A single permittivity is a mean over directions, and the single index and the reflectance follow from the mean electronic permittivity. The principal indices are listed lowest first, and the birefringence is their spread.", "Tensors have x along a and y in the plane of a and b, and a Born tensor is that of the atom at its site's listed position, with a row for each direction of the field. An element's sites are numbered in the structure's order.", "The listed frequencies are harmonic, at Γ and transverse, with each degenerate set given once. Stability away from Γ wasn't calculated.", "The remaining notes are on the crystal's structure and ground state.", "r²SCAN+U can choose the wrong magnetic order, or give one to a crystal that really has none.", "A U can give moments to a compound with one d electron that really has none, as it does the metal SrVO₃, and VO₂, whose ions really pair.", "With a U, an order of the d orbitals can distort a crystal far more than it really does."], "caution": "Some of these results are doubtful; see the notes after them.", "structure": {"cell": {"a": 5.997, "b": 6.018, "c": 6.263, "alpha": 61.53, "beta": 77.96, "gamma": 60.61}, "sites": [["Ca", "1a", 0, 0, 0], ["Ti", "2i", 0.0105, 0.7138, 0.5636], ["Ti", "2i", 0.4983, 0.2478, 0.5059], ["O", "2i", 0.1543, 0.3153, 0.695], ["O", "2i", 0.1563, 0.8399, 0.6918], ["O", "2i", 0.303, 0.6902, 0.3324], ["O", "2i", 0.32, 0.1929, 0.3149]], "relaxed_in": "r²SCAN+U (U = 1.4 eV on Ti)", "starting_structure": "a calculated one from the Alexandria database"}, "values": {"static_permittivity": 23.7, "electronic_permittivity": 4.1, "ionic_permittivity": 19.6, "refractive_index": 2.03, "principal_refractive_indices": [1.639, 2.16, 2.227], "birefringence": 0.588, "reflectance_below_the_gap": 0.115, "electronic_polarisability_Å3_per_formula_unit": 21.0, "static_permittivity_tensor": [[27.4, 10.4, 0.3], [10.4, 38.2, -0.33], [0.3, -0.33, 5.6]], "electronic_permittivity_tensor": [[4.8, -0.15, -0.02], [-0.15, 4.82, 0.04], [-0.02, 0.04, 2.69]], "born_charges_e": [{"site": "Ca", "mean": 2.69, "tensor": [[2.06, 0.18, 0.12], [0.21, 2.25, 0.02], [-0.04, 0.01, 3.77]]}, {"site": "Ti1", "mean": 4.78, "tensor": [[6.06, -0.03, -0.59], [0.09, 6.32, 0.15], [-0.08, 0, 1.96]]}, {"site": "Ti2", "mean": 3.12, "tensor": [[4.65, 0.63, 1.09], [0.3, 3.27, -0.04], [0.17, 0.11, 1.45]]}, {"site": "O1", "mean": -2.21, "tensor": [[-2.41, -0.68, 0.2], [-0.15, -2.79, -0.01], [0.22, 0.26, -1.44]]}, {"site": "O2", "mean": -2.33, "tensor": [[-2.68, -0.47, 0.01], [-0.55, -2.91, -0.32], [-0.12, -0.35, -1.41]]}, {"site": "O3", "mean": -2.21, "tensor": [[-2.98, -0.04, -0.45], [0.03, -2.19, 0.2], [-0.18, 0.04, -1.44]]}, {"site": "O4", "mean": -2.5, "tensor": [[-3.68, 0.51, -0.31], [0.19, -2.82, 0.02], [0.01, -0.08, -1.0]]}], "infrared_active_frequencies_cm-1": [120, 140, 169, 179, 244, 299, 321, 333, 378, 388, 398, 434, 476, 513, 533, 586, 602, 676], "permittivity_that_each_adds": [7.91, 1.54, 0.27, 0.18, 2.5, 0.89, 2.13, 0.98, 0.59, 0.48, 0.57, 0.32, 0.03, 0.61, 0.33, 0.08, 0.15, 0.05], "other_optical_frequencies_cm-1": [161, 182, 218, 224, 303, 312, 351, 388, 400, 405, 420, 461, 491, 513, 557, 615, 622, 644], "highest_polar_longitudinal_frequency_cm-1": 779}, "ground_state": {"method": "r²SCAN+U", "program": "dft", "energy_above_hull_meV_per_atom": 76, "magnetic_order": "antiferromagnetic"}, "notes_on_the_results": {"notes": ["Of the 19.6 that the ions add to the mean permittivity, 7.91 comes from the vibration at 120 cm⁻¹ (kinetic energy 51% Ti, 33% O and 16% Ca), 2.50 from that at 244 cm⁻¹ (56% O, 31% Ti and 13% Ca) and 2.13 from that at 321 cm⁻¹ (62% O, 22% Ti and 16% Ca). The polar vibrations' mean frequency, weighted by what each adds and taken over inverse squares, is 163 cm⁻¹.", "The lowest optical vibration's kinetic energy is 51% Ti, 33% O and 16% Ca, and the highest one's 90% O.", "Where the gap without exact exchange is narrow or closed, as it is here, HSE06's electronic permittivity can be far off.", "The structure's symmetry forbids piezoelectricity.", "For comparison, the crystal was relaxed again and calculated wholly in PBEsol, with a U of 4 eV on Ti. Its volume there is 0.3% larger. That gives a mean electronic permittivity of 4.21 and a static one of 19.7, with the lowest vibration at 134 cm⁻¹. That relaxation, and any run in PBEsol with phonons or Berry phases, count in this record's times, but not in its values.", "The remaining notes are on the crystal's structure and ground state.", "The crystal's relaxation began in space group C2/m with 13 atoms in the primitive cell, and didn't keep that symmetry.", "Against the structure on which the magnetic orders were first compared, the lowest one's relaxation shifts atoms by up to 0.07 Å."]}, "run_times": {"this_property": ["r²SCAN+U finite-difference Γ-point phonons with their ground state (13 atoms, 150 k-points, spin-polarised): 64 min on 16 vCPUs (AMD EPYC).", "r²SCAN+U single point with Berry-phase polarisation, 79 runs (13 atoms, 252 k-points, spin-polarised): 69 s to 2.7 min each on 16 vCPUs (AMD EPYC), summing to 2.4 h.", "HSE06 single point (13 atoms, 4×4×4 k-mesh, spin-polarised): 16 min on 16 vCPUs (AMD EPYC).", "HSE06 DFPT permittivity and Born charges with their ground state (13 atoms, 4×4×4 k-mesh, 4×4×4 k-mesh for the field's response in a reduced basis, 6×6×6 k-mesh for the sum of the electric susceptibility, 2×2×2 k-mesh for the exact exchange in that response, spin-polarised): 79 min on 32 vCPUs (AMD EPYC).", "PBEsol+U single point, 4 runs (spin-polarised): from 17 s (26 atoms, 32 k-points) to 56 s (26 atoms, 108 k-points) on 16 vCPUs (AMD EPYC), summing to 1.9 min.", "PBEsol+U search for the lowest filling of the orbitals (26 atoms, 8 k-points, spin-polarised, light settings): 2.0 min on 4 vCPUs (AMD EPYC).", "PBEsol+U relaxation (26 atoms, 32 k-points, spin-polarised, 7 steps): 50 s on 16 vCPUs (AMD EPYC).", "PBEsol+U single point with band energies, 3 runs (13 atoms, 6×6×6 k-mesh, spin-polarised): from 27 s (bands at 15 k-points) to 41 s (bands at 228 k-points) on 16 vCPUs (AMD EPYC), summing to 1.7 min.", "PBEsol+U DFPT Γ-point phonons, permittivity and Born charges with their ground state (13 atoms, 120 k-points, 288-point k-mesh for the field's response in a reduced basis, 8×8×8 k-mesh for the sum of the electric susceptibility, spin-polarised): 58 min on 16 vCPUs (AMD EPYC).", "Together these used 118 vCPU-hours."]}}